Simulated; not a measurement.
{"reaction": "[IrCl₂(H₂O)₄]⁺ + Cl⁻ ⇌ [IrCl₃(H₂O)₃] + H₂O", "what": "Binding of Cl⁻, to give Ir(III) with 3 × chloride, at a net charge of 0", "ligand": {"name": "chloride", "as_a_neutral_molecule": "HCl", "SMILES_without_its_movable_protons,_and_with_its_donors_numbered": "[Cl-:1]"}, "about": "An equilibrium in water at 25 °C and infinite dilution, of the sort that decides what wet etches, cleans and polishes dissolve and keep in solution. A complex here has one central atom, and is given in its lowest form found, with whatever number of bound waters that has. Ions and ligands are crossed to fill series, so many of these species would really precipitate, polymerise or react further, or form too slowly to be seen, and none of that is considered.", "series": ["Binding of Cl⁻, to give M(III) with 3 × chloride, at a net charge of 0", "Binding of L, with a charge of −1, to give Ir(III) with 3 × L, at a net charge of 0", "Binding of Cl⁻, to give Ir(III) with n × chloride, at a net charge of +3 − n"], "method": {"solvent": "There are two models of the water, both inside a continuum. The fuller one gives each solute 12 explicit outer waters, beyond any that are bound to its centre. The other has no outer waters. The continuum has no hydrogen bonds, and hydrates small or highly charged ions too weakly, so without outer waters a reaction that neutralises charge is often too favourable by many powers of ten.", "structures": "The learned potential OrbMol-v2, with a cheap continuum and corrections from DFT, searched the number of bound waters, the donors, the protons' places, the shape and the conformation. The lowest forms were then relaxed in B3LYP-D4 by PySCF, in C-PCM water with SMD's radii, with def2-SVP on H to F, def2-TZVP on heavier atoms (less the main groups' f functions), and diffuse functions on N, chalcogens and halogens. They were ranked by their free energy in ωB97M-V, the main method, less 8 kJ/mol for each bound water, which is our estimate of its gain from outer waters. The lowest was given outer waters, as were any close second and any likely form with one or two more bound waters, which may last only among outer ones. The lowest of those was then taken, by that method and the potential's vibrations, or by DFT's own where those were in doubt. It's used in every method. The model with no outer waters uses the form from which that cluster was begun, which needn't be its own lowest. Except under its clusters, a species is described below as it is with no outer waters.", "outer_waters": "The learned potential searched about 250 arrangements of the outer waters on that form, and B3LYP-D4 relaxed the whole of the likeliest cluster in which the solute keeps its protons and ligands. Its vibrations are from one-sided differences of DFT's forces, less the potential's estimate of their anharmonic error. A solute X has the chemical potential of X(H₂O)₁₂, less that of (H₂O)₁₂ at a twelfth of the liquid's concentration. One minimum so stands for the liquid's many arrangements. Bound waters may come off as it relaxes, which leaves more than 12 outer ones, and those further ones are subtracted at water's own chemical potential. The solute's conformation isn't searched again among the waters, so it may keep an inner hydrogen bond that they would really open. A free ligand, or an ion with only water's ligands, usually has the mean of two or three independent searches. Any CCSD(T) value with outer waters is ωB97M-V's, plus what CCSD(T) changes in the reaction without them, in which each proton is for this counted as H₃O⁺ less H₂O. There is none if a species has another form among the waters.", "free_energies": "All methods share the terms for nuclear motion: a rigid rotor with B3LYP-D4's unscaled harmonic vibrations, from differences of its forces, with Grimme's free-rotor entropy for modes under about 100 cm⁻¹. Small imaginary wavenumbers, which waters' nearly free turns often give, count as real. The terms include the spin's multiplicity and the symmetry number, which for a complex and its clusters is that of its donors on the nearest ideal polyhedron, halved if it's chiral and its ligand isn't. A linear complex has the whole molecule's, if that is larger. Other forms, conformers and orbital degeneracy aren't counted. Solutes are at 1 mol/L, and water is the pure liquid.", "energies": "Final energies are single points by PySCF, in the def2-TZVPD basis with density fitting, in SMD's continuum of water at 25 °C, with SMD18's radii for Br and I and at least 2 Å for each metal. Elements past Kr have def2's scalar-relativistic core potentials, and there is no other relativity, no spin–orbit coupling and no counterpoise correction. The second continuum is C-PCM, with 1.2 times the van der Waals radii (1.32 Å for H, and at least 2.4 Å for metals) and no surface tensions. The values in a vacuum are on the same structures. There most ions with two or more negative charges don't bind their last electrons, which only the basis holds in. CCSD(T) is a composite estimate of its basis limit in a vacuum, with ωB97M-V's solvation energy added: Hartree–Fock in quadruple zeta, MP2's correlation extrapolated from triple and quadruple zeta (both by PySCF), and Psi4's DLPNO-CCSD(T) less its local MP2 in triple zeta, with its normal cut-offs, but for a tight one on pairs and looser ones on triples. The bases are jun-cc-pV(n+d)Z for H, B to F and Al to Cl, cc-pwCVnZ for the d block, and aug-cc-pwCVnZ less its highest diffuse shell for the heavier p block, with core potentials from Cu on. The d block's outer cores and the heavier p block's d shells are correlated, and other cores are frozen. On 14 small reactions of ours, the local approximation was 0.014 eV (0.6% of their mean size) from canonical CCSD(T) on average, and at most 0.04 eV (3%), and bound every complex a little too weakly.", "water": "With outer waters, a water molecule's chemical potential is the step from (H₂O)₁₂ to (H₂O)₁₃, by the means of about 16 searches of each. Without them, it's that of one molecule in the continuum, at 55.34 mol/L.", "properties": "Charges, spins and Wiberg's bond orders are of ωB97M-V's orbitals in SMD, in intrinsic atomic orbitals that are built on the free atoms' Hartree–Fock orbitals. The frontier levels are that calculation's too, where the lowest empty one is often a diffuse state, and the dipole is about the centre of mass.", "tests": "Of 464 species that were searched again with twice the starts, 13 came out over 14 kJ/mol lower with outer waters, which is 2.5 powers of ten in a constant, and 13 as much higher. The largest fall was 25 kJ/mol. Of 925 searches of outer waters on ions that had several, 1 ended over 25 kJ/mol above their middle one, or the lower of two. Such a stray is left out, but wouldn't be noticed in a complex with a ligand, which nearly always has only one. In 189 reactions with no outer waters, ωB97M-V/def2-QZVPPD was 2.9 kJ/mol from the main method on average (4.2% of their free energies' mean size). In 189 reactions with no outer waters, ωB97M-V by Psi4 was 0.9 kJ/mol from the main method on average (1.3% of their free energies' mean size).", "runs": "The runs below include those on rival forms, whose warnings needn't apply to the forms that are used."}, "results": [{"model": "with 12 outer waters", "equation": "[IrCl₂(H₂O)₄]⁺ + Cl⁻ ⇌ [IrCl₃(H₂O)₃] + H₂O", "known_error": "Against 553 binding constants that were measured, or follow from measured constants, ωB97M-V's values with 12 outer waters were 2.5 powers of ten off on average (50% of their mean size), with a mean error of +1.8. The other methods' average misses were: PBE0-D3(BJ) 3.3, r²SCAN-D4 2.9, CCSD(T) 2.5 (on 131). Between like-charged cases that differ only in the ion or the ligand, the 2741 changes were off by 67% of their measured mean size, and 92% of the 1754 of a power of ten or more had the right sign. Within one oxidation state, the 2708 changes were off by 67% of their measured mean size, and 92% of the 1736 of a power of ten or more had the right sign. The check of ωB97M-V, whose marks were 2 powers of ten, 50% and 85%, was missed. For the 270 with a ligand that we class, like this one, as binding by one donor, the mean error was +0.3, with a standard deviation of 1.9. For the 47 with this case's charges, the mean error was +0.0, with a standard deviation of 2.1. For the 39 with this ligand, the mean error was −1.0, with a standard deviation of 2.0. Too few have this ion to give an error for those.", "scatter": "Independent searches of one solute's outer waters scatter by about 6 kJ/mol, which here is a standard deviation of about 1.5 in the value.", "log₁₀ K of binding": {"ωB97M-V": 2.8, "PBE0-D3(BJ)": 3.5, "r²SCAN-D4": 2.6, "CCSD(T)": 4.7}, "agreement": "The 4 methods agree in sign, and span 2.1, or 75% of ωB97M-V's value. They share the structures and the model of the water, whose errors aren't in that spread."}, {"model": "with no outer waters", "equation": "[IrCl₂(H₂O)₄]⁺ + Cl⁻ ⇌ [IrCl₃(H₂O)₃] + H₂O", "known_error": "Against 553 binding constants that were measured, or follow from measured constants, ωB97M-V's values with no outer waters were 9.3 powers of ten off on average (185% of their mean size), with a mean error of +9.3. The other methods' average misses were: PBE0-D3(BJ) 10.0, r²SCAN-D4 10.1, LC-ωPBE-D3(BJ) 10.4, CCSD(T) 9.1 (on 188). Between like-charged cases that differ only in the ion or the ligand, the 2741 changes were off by 121% of their measured mean size, and 93% of the 1754 of a power of ten or more had the right sign. Within one oxidation state, the 2708 changes were off by 120% of their measured mean size, and 93% of the 1736 of a power of ten or more had the right sign. The check of ωB97M-V, whose marks were 2 powers of ten, 50% and 85%, was missed. For the 270 with a ligand that we class, like this one, as binding by one donor, the mean error was +6.9, with a standard deviation of 5.1. For the 47 with this case's charges, the mean error was +7.4, with a standard deviation of 4.2. For the 39 with this ligand, the mean error was +8.3, with a standard deviation of 4.2. Too few have this ion to give an error for those.", "log₁₀ K of binding": {"ωB97M-V": 12.2, "PBE0-D3(BJ)": 13.1, "r²SCAN-D4": 13.2, "LC-ωPBE-D3(BJ)": 12.5, "CCSD(T)": 14.2}, "agreement": "The 5 methods agree in sign, and span 2.0, or 16% of ωB97M-V's value. They share the structures and the model of the water, whose errors aren't in that spread.", "in_another_continuum": {"ωB97M-V in C-PCM": 11.9}}], "free_energy's_parts_kJ_per_mol": {"ωB97M-V energy in a vacuum": -530.0, "ωB97M-V SMD solvation": 474.3, "B3LYP-D4 nuclear motion, with spin and symmetry": -14.2, "total with no outer waters": -69.9, "ωB97M-V change to the model with outer waters": 54.2, "total with 12 outer waters": -15.7}, "species": [{"species": "[IrCl₂(H₂O)₄]⁺", "spin": "singlet", "spins_tried": ["singlet"], "coordination_number": 6, "shape": "octahedral", "opposite_each_other": ["Cl and Cl", "H₂O and H₂O", "H₂O and H₂O"], "bonds_to_the_centre": [{"donor": "Cl", "B3LYP-D4_lengths_Å": [2.376, 2.377], "ωB97M-V_bond_orders": [0.48, 0.47]}, {"donor": "H₂O", "B3LYP-D4_lengths_Å": [2.069, 2.069, 2.072, 2.072], "ωB97M-V_bond_orders": [0.38, 0.38, 0.38, 0.38]}], "ωB97M-V_charges_e": {"Ir": 1.2, "Cl, on average": -0.58, "H₂O, on average": 0.24}, "most_positive_proton": {"on": "O", "ωB97M-V_charge_e": 0.452, "B3LYP-D4_bond_length_Å": 0.975}, "ωB97M-V_levels_eV": {"highest filled": -9.437, "lowest empty": 0.162}, "ωB97M-V_dipole_D": 4.62, "ωB97M-V_SMD_solvation_energy_kJ_per_mol": -371.0, "CCSD_T1_diagnostic": 0.0148, "B3LYP-D4_zero_point_energy_kJ_per_mol": 280.0, "symmetry_number": 8, "searched": {"relaxations by the learned potential": 264, "constitutions ranked by DFT": 9, "forms that DFT began to relax": 8}, "its_clusters_with_outer_waters": [{"hydrogen_bonds_given_to_the_outer_waters": 8, "hydrogen_bonds_taken_from_them": 5, "ωB97M-V_charge_on_them_e": 0.56, "B3LYP-D4_bonds_to_the_centre_Å": {"Cl": [2.384, 2.394], "H₂O": [2.067, 2.074, 2.077, 2.077]}, "ωB97M-V_chemical_potential_less_that_with_no_outer_waters_kJ_per_mol": -46.7}]}, {"species": "Cl⁻", "spin": "singlet", "ωB97M-V_most_negative_donor's_charge_e": -1.0, "ωB97M-V_levels_eV": {"highest filled": -8.9, "lowest empty": 2.17}, "ωB97M-V_dipole_D": 0.0, "ωB97M-V_SMD_solvation_energy_kJ_per_mol": -269.7, "CCSD_T1_diagnostic": 0.0066, "B3LYP-D4_zero_point_energy_kJ_per_mol": 0.0, "symmetry_number": 1, "its_clusters_with_outer_waters": [{"hydrogen_bonds_given_to_the_outer_waters": 0, "hydrogen_bonds_taken_from_them": 4, "ωB97M-V_charge_on_them_e": -0.25, "ωB97M-V_chemical_potential_less_that_with_no_outer_waters_kJ_per_mol": -32.2}, {"hydrogen_bonds_given_to_the_outer_waters": 0, "hydrogen_bonds_taken_from_them": 4, "ωB97M-V_charge_on_them_e": -0.27, "ωB97M-V_chemical_potential_less_that_with_no_outer_waters_kJ_per_mol": -30.5}, {"hydrogen_bonds_given_to_the_outer_waters": 0, "hydrogen_bonds_taken_from_them": 4, "ωB97M-V_charge_on_them_e": -0.26, "ωB97M-V_chemical_potential_less_that_with_no_outer_waters_kJ_per_mol": -31.9}]}, {"species": "[IrCl₃(H₂O)₃]", "spin": "singlet", "spins_tried": ["singlet"], "coordination_number": 6, "shape": "octahedral", "opposite_each_other": ["Cl and Cl", "Cl and H₂O", "H₂O and H₂O"], "bonds_to_the_centre": [{"donor": "Cl", "B3LYP-D4_lengths_Å": [2.344, 2.383, 2.383], "ωB97M-V_bond_orders": [0.58, 0.47, 0.47]}, {"donor": "H₂O", "B3LYP-D4_lengths_Å": [2.077, 2.077, 2.128], "ωB97M-V_bond_orders": [0.38, 0.38, 0.29]}], "ωB97M-V_charges_e": {"Ir": 1.09, "Cl, on average": -0.58, "H₂O, on average": 0.22}, "most_positive_proton": {"on": "O", "ωB97M-V_charge_e": 0.446, "B3LYP-D4_bond_length_Å": 0.975}, "ωB97M-V_levels_eV": {"highest filled": -8.933, "lowest empty": 0.386}, "ωB97M-V_dipole_D": 6.9, "ωB97M-V_SMD_solvation_energy_kJ_per_mol": -135.7, "CCSD_T1_diagnostic": 0.0157, "B3LYP-D4_zero_point_energy_kJ_per_mol": 212.2, "symmetry_number": 2, "searched": {"relaxations by the learned potential": 352, "constitutions ranked by DFT": 9, "forms that DFT began to relax": 11}, "B3LYP-D4_harmonic_wavenumbers_cm⁻¹": "90 99 121 128 132 135 162 168 171 179 210 217 301 304 327 407 443 481 626 667 678 758 783 813 1579 1600 1602 3670 3676 3693 3740 3745 3767", "B3LYP-D4_atoms_Å": "Ir 0.000 0.000 0.000; Cl 0.459 0.518 2.280; Cl -0.274 -0.535 -2.306; Cl -2.315 0.143 0.339; O -0.013 -2.034 0.418; O 2.102 -0.093 -0.323; O 0.128 2.029 -0.426; H -0.116 -2.559 -0.398; H 2.320 -0.587 -1.134; H 0.263 2.547 0.391; H -0.682 2.389 -0.831; H -0.755 -2.298 0.993; H 2.574 -0.547 0.399", "its_clusters_with_outer_waters": [{"hydrogen_bonds_given_to_the_outer_waters": 6, "hydrogen_bonds_taken_from_them": 7, "ωB97M-V_charge_on_them_e": 0.26, "B3LYP-D4_bonds_to_the_centre_Å": {"Cl": [2.371, 2.391, 2.401], "H₂O": [2.07, 2.09, 2.109]}, "ωB97M-V_chemical_potential_less_that_with_no_outer_waters_kJ_per_mol": -33.1}], "the_first_cluster's_B3LYP-D4_atoms_Å": "Ir 0.000 0.000 0.000; Cl -0.104 1.293 2.008; Cl 0.183 -1.278 -2.024; Cl -2.361 0.052 -0.207; O -0.132 -1.732 1.163; O 2.100 -0.056 0.180; O 0.161 1.703 -1.166; H -0.455 -2.516 0.624; H 2.493 -0.899 -0.172; H 1.104 2.034 -1.193; H -0.401 2.493 -0.880; H -0.825 -1.612 1.876; H 2.421 0.037 1.128; O 4.115 2.723 3.041; H 3.802 1.792 2.951; H 4.982 2.741 2.607; O 0.527 5.637 0.520; H 1.155 4.999 0.935; H 0.175 6.162 1.255; O -1.257 3.829 -0.582; H -1.928 3.586 0.096; H -0.672 4.502 -0.156; O -2.204 -1.357 2.793; H -2.029 -0.740 3.521; H -2.689 -0.827 2.133; O -0.965 -3.716 -0.371; H -0.691 -3.275 -1.199; H -0.396 -4.499 -0.302; O 2.086 3.579 1.399; H 1.416 2.899 1.619; H 2.843 3.393 2.008; O 3.847 -2.120 3.451; H 3.611 -2.413 4.344; H 3.260 -2.639 2.839; O 2.896 0.273 2.683; H 2.023 0.412 3.089; H 3.247 -0.581 3.058; O 2.951 -2.382 -0.865; H 2.237 -2.409 -1.530; H 3.783 -2.409 -1.364; O 2.732 2.435 -1.017; H 2.598 2.942 -0.178; H 2.883 1.524 -0.699; O 2.197 -3.329 1.670; H 1.399 -2.764 1.688; H 2.572 -3.142 0.784; O -3.146 2.818 1.202; H -2.741 2.828 2.084; H -2.956 1.917 0.865"}], "run_times": ["a search by a learned potential (OrbMol-v2, with a cheap continuum), with single points by B3LYP-D4 in C-PCM water in PySCF, 3 runs (3 to 18 atoms): 18 to 120 s each on 8 vCPUs (AMD EPYC).", "relaxation of the likeliest forms by B3LYP-D4 in C-PCM water, in PySCF, 4 runs (13 to 18 atoms): 92 to 554 s each on 8 vCPUs (AMD EPYC, Intel Xeon).", "a search by a learned potential (OrbMol-v2, with a cheap continuum), with single points and forces by B3LYP-D4 in C-PCM water in PySCF, 2 runs (16 to 18 atoms): 227 to 240 s each on 8 vCPUs (AMD EPYC).", "relaxation of the likeliest forms by B3LYP-D4 in C-PCM water, in PySCF (3 atoms): 17 s on 4 vCPUs (AMD EPYC).", "vibrations by B3LYP-D4 in C-PCM water, in PySCF (3 atoms): 5 s on 4 vCPUs (AMD EPYC).", "def2-TZVPD single points in PySCF, in four functionals in SMD water, and in ωB97M-V also in C-PCM and a vacuum, 10 runs (1 to 15 atoms): 9 to 458 s each on 4 vCPUs (AMD EPYC, Intel Xeon).", "vibrations by B3LYP-D4 in C-PCM water, in PySCF, 2 runs (13 to 15 atoms): 173 to 192 s each on 16 vCPUs (AMD EPYC, Intel Xeon).", "a search of outer waters by a learned potential (OrbMol-v2, with a cheap continuum), 5 runs (37 to 51 atoms): 419 to 1,037 s each on 32 vCPUs (AMD EPYC, Intel Xeon).", "relaxation with outer waters by B3LYP-D4 in C-PCM water, in PySCF, 5 runs (37 to 51 atoms): 310 to 1,189 s each on 16 vCPUs (AMD EPYC, Intel Xeon).", "vibrations with outer waters by B3LYP-D4 in C-PCM water, in PySCF, 7 runs (37 to 51 atoms): 642 to 2,083 s each on 32 vCPUs (AMD EPYC).", "def2-TZVPD single points in PySCF, in three functionals in SMD water, 2 runs (49 to 51 atoms): 1,322 to 1,446 s each on 16 vCPUs (AMD EPYC, Intel Xeon).", "single point by B3LYP-D4 in C-PCM water, in PySCF (1 atoms): 11 s on 4 vCPUs (AMD EPYC).", "def2-TZVPD single points in PySCF, in three functionals in SMD water, 3 runs (37 atoms): 535 to 639 s each on 8 vCPUs (AMD EPYC, Intel Xeon)."]}